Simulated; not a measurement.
{"formula": "Mg3Hg2Se5", "space_group": "I-4m2", "property": "Raman spectrum", "method": {"name": "harmonic modes at Γ, from force constants by displacements in r²SCAN+rVV10, and Born charges and Raman tensors by perturbation theory in r²SCAN, with Placzek's formula for a powder's areas at 532 nm and 300 K, off resonance", "program": "The DFT code, with our own scripts for the modes, their symmetries and their areas", "known_error": "In our tests on 40 insulators, half of 110 measured Raman lines were met within 1.4%, and nine in ten within 7%; the line of largest area was the one that is measured strongest in 8 of 10 crystals (whose spectra we took from memory), and no efficiency was set against a measured one."}, "notes": ["Strongest means of largest area. Widths aren't calculated, and a narrow line may stand taller.", "Only a few kinds of bond are examined in naming a mode's motion, so it may also stretch others.", "Stability away from Γ wasn't calculated.", "The values leave out spin–orbit coupling.", "The remaining notes are on the crystal's structure and ground state.", "Without spin–orbit coupling, a narrow gap in r²SCAN+rVV10 of a compound of Sb, Te, Hg or Tl can be too wide as well as too narrow."], "caution": "Some of these results are doubtful; see the notes after them.", "values": {"lines_allowed_by_symmetry": 18, "strongest_line_cm-1": 72, "strongest_line_percent_of_area": 27, "strongest_line_efficiency_1e-9_per_cm_per_sr": 480, "total_efficiency_1e-9_per_cm_per_sr": 1800, "lines": [{"frequency_cm-1": 13, "symmetry": "E", "area_percent_of_strongest": null, "kinetic_energy_and_motion": "Hg 84%, Se 15%"}, {"frequency_cm-1": 31, "symmetry": "E", "area_percent_of_strongest": null, "kinetic_energy_and_motion": "Se 50%, Hg 35%"}, {"frequency_cm-1": 57, "symmetry": "E", "area_percent_of_strongest": 17, "kinetic_energy_and_motion": "Se 75%, Mg 24%"}, {"frequency_cm-1": 72, "symmetry": "A1", "area_percent_of_strongest": 100, "kinetic_energy_and_motion": "Hg 66%, Se 30%"}, {"frequency_cm-1": 73, "symmetry": "B2", "area_percent_of_strongest": 14, "kinetic_energy_and_motion": "Se 58%, Hg 30%"}, {"frequency_cm-1": 77, "symmetry": "E", "area_percent_of_strongest": 28, "kinetic_energy_and_motion": "Se 75%, Mg 24%"}, {"frequency_cm-1": 125, "symmetry": "A1", "area_percent_of_strongest": 51, "kinetic_energy_and_motion": "Se 63%, Hg 26%"}, {"frequency_cm-1": 139, "symmetry": "E", "area_percent_of_strongest": 28, "kinetic_energy_and_motion": "Se 80%, Hg 19%; stretches Hg–Se"}, {"frequency_cm-1": 154, "symmetry": "B2", "area_percent_of_strongest": 19, "kinetic_energy_and_motion": "Se 78%, Hg 17%; stretches Hg–Se"}, {"frequency_cm-1": 160, "symmetry": "E", "area_percent_of_strongest": 20, "kinetic_energy_and_motion": "Se 86%; stretches Hg–Se"}, {"frequency_cm-1": 170, "symmetry": "B2", "area_percent_of_strongest": 4, "kinetic_energy_and_motion": "Se 91%; stretches Hg–Se"}, {"frequency_cm-1": 171, "symmetry": "A1", "area_percent_of_strongest": 24, "kinetic_energy_and_motion": "Se 92%"}, {"frequency_cm-1": 268, "symmetry": "E", "area_percent_of_strongest": "<1", "kinetic_energy_and_motion": "Mg 75%, Se 25%; stretches Mg–Se"}, {"frequency_cm-1": 271, "symmetry": "E", "area_percent_of_strongest": 13, "kinetic_energy_and_motion": "Mg 76%, Se 24%; stretches Mg–Se"}, {"frequency_cm-1": 284, "symmetry": "B2", "area_percent_of_strongest": 9, "kinetic_energy_and_motion": "Mg 80%, Se 19%; stretches Mg–Se"}, {"frequency_cm-1": 287, "symmetry": "E", "area_percent_of_strongest": 6, "kinetic_energy_and_motion": "Mg 76%, Se 24%; stretches Mg–Se"}, {"frequency_cm-1": 314, "symmetry": "B2", "area_percent_of_strongest": 7, "kinetic_energy_and_motion": "Mg 93%; stretches Mg–Se"}, {"frequency_cm-1": 320, "symmetry": "A1", "area_percent_of_strongest": 34, "kinetic_energy_and_motion": "Mg 84%, Se 16%; stretches Mg–Se"}], "optical_modes_by_where_symmetry_allows_them": {"Raman": "4A1", "Raman and infrared": "5B2 + 9E"}, "mean_electronic_permittivity": 6.31}, "structure": {"cell": {"a": 4.264, "c": 29.909}, "sites": [["Mg", "2a", 0, 0, 0], ["Mg", "4e", 0, 0, 0.4035], ["Hg", "4e", 0, 0, 0.1972], ["Se", "2c", 0, 0.5, 0.25], ["Se", "4f", 0, 0.5, 0.0483], ["Se", "4f", 0, 0.5, 0.6441]], "relaxed_in": "r²SCAN+rVV10", "starting_structure": "a calculated one, made by putting other elements into a structure from the Materials Project or the Crystallography Open Database and relaxing it with the learned potential PET-OMat"}, "ground_state": {"method": "r²SCAN+rVV10", "program": "dft", "energy_above_hull_meV_per_atom": 32, "magnetic_order": "none"}, "notes_on_the_results": {"notes": ["Its lines under 50 cm⁻¹ aren't counted among the strongest, in the shares or in the efficiencies. They lie close to the laser's own line, and their areas go nearly as the inverse square of an unsure frequency. As calculated, and in percent of the strongest line above 50 cm⁻¹, those areas are 298 at 13 and 432 at 31 cm⁻¹.", "In the vibration at 72 cm⁻¹, with the largest move of an atom taken as 0.1 Å, the first-order changes of length include +0.01 to +0.03 Å for Mg–Se (2.56 to 2.58 Å long) and −0.06 to 0.00 Å for Hg–Se (2.65 to 2.66 Å long).", "With a least direct gap of only 0.98 eV in r²SCAN+rVV10, the Raman strengths are rough, and in our test a gap of 1.2 eV gave ZnO the wrong strongest line. They grow fast as a gap narrows, so any error in the gap shows in them, and a laser of 2.33 eV that is near the real gap, or above it, gives other strengths, by resonance.", "The lowest frequency is too near zero to tell whether the crystal would distort, since for such a vibration a real one under 20 cm⁻¹ can't be told from an imaginary one.", "Polar modes are given at their transverse frequencies, with only the Raman area that is scattered within about 15 cm⁻¹ of those. Their longitudinal and oblique waves scatter at other frequencies, up to 329 cm⁻¹, and are left out of the lines, the total and the shares."]}, "run_times": {"this_property": ["r²SCAN+rVV10 finite-difference Γ-point phonons with their ground state (10 atoms, 100 k-points): 1.8 min on 16 vCPUs (AMD EPYC).", "r²SCAN DFPT permittivity and Born charges with their ground state (10 atoms, 100 k-points, 675-point k-mesh for the density and further k-points of its own for the field's response): 2.1 min on 16 vCPUs (AMD EPYC).", "r²SCAN DFPT Raman tensors and χ⁽²⁾ with their ground state (10 atoms, 49 k-points, 675-point k-mesh for the density and further k-points of its own for the field's response): 12 min on 16 vCPUs (AMD EPYC).", "Together these used 4.1 vCPU-hours."]}}